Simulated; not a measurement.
{"formula": "Zr5Rh4Zn", "space_group": "P4/mmm", "property": "orbital make-up of the electronic states", "method": {"name": "r²SCAN, with Löwdin's projections of the states", "program": "our DFT code", "known_error": "In our tests on 61 crystals, our DFT code and VASP agreed within 0.05 eV on a centre and 1 point on a share nine times in ten, but another choice of orbitals often changes a share by 10 to 60% of itself, and typically moves a centre by 0.1 eV, or by 0.3 for an early metal's d and 0.7 for a metal's p."}, "notes": ["Our DFT code projects the states on free atoms' orbitals, made orthogonal by Löwdin's method, and our own script averages over energy, so counts and shares are approximate.", "A shell's centre is the mean energy of the middle 80% of its filled states, over all its element's atoms, and its marks are the means around their 10% and 90% points. Its count includes its share of the bonds, so a formally empty shell has one too.", "In our tests against measurement (in arXiv:1505.05245 and arXiv:2007.11150), r²SCAN put the d states of Zn and Cd 1.6 to 3.2 eV too high.", "Energies are from the Fermi level, and states are counted down to −12 eV, or −17 for Zr 4d and Zn 3d. A shell may have gaps between its marks, so its centre is a mean and needn't be a level. Weight in a distant band can pull a mark far out, and the centre too.", "Densities of states are of both spins, and are converged to about 5%, except beside narrow peaks and in dips. Those at the Fermi level are averaged over about 0.1 eV, so beside a steep edge they take in its tail.", "The rest of the states lies in shells that aren't named, such as most elements' outer s, or in no orbital, as between the atoms. Most metals' empty p shells aren't projected on, so their neighbours' counts and shares take in part of that weight."], "values": {"filled_shells": {"Zr 4d": {"electrons_per_atom": 3.0, "centre_eV": -2.76, "lower_mark_eV": -4.8, "upper_mark_eV": -0.5}, "Rh 4d": {"electrons_per_atom": 8.3, "centre_eV": -3.24, "lower_mark_eV": -4.5, "upper_mark_eV": -1.6}, "Zn 3d": {"electrons_per_atom": 9.9, "centre_eV": -7.52, "lower_mark_eV": -7.6, "upper_mark_eV": -7.4}}, "states_at_the_fermi_level_per_eV_per_atom": 0.78, "mean_states_per_eV_per_atom_in_ranges_from_the_fermi_level": {"−1.5 to 0 eV": 0.57, "−0.3 to 0 eV": 0.69, "0 to 0.3 eV": 0.9, "0 to 1.5 eV": 1.16}, "shares_at_the_fermi_level_percent": {"Zr 4d": 55, "Rh 4d": 31, "the rest": 14}, "states_at_the_fermi_level_per_eV_per_atom_of_its_element": {"Zr 4d": 0.86, "Rh 4d": 0.59, "Zn 3d": 0.012}}, "structure": {"cell": {"a": 3.347, "c": 15.871}, "sites": [["Zr", "1a", 0, 0, 0], ["Zr", "2g", 0, 0, 0.1992], ["Zr", "2g", 0, 0, 0.397], ["Rh", "2h", 0.5, 0.5, 0.099], ["Rh", "2h", 0.5, 0.5, 0.2981], ["Zn", "1d", 0.5, 0.5, 0.5]], "relaxed_in": "r²SCAN", "starting_structure": "a calculated one from the Alexandria database"}, "ground_state": {"method": "r²SCAN", "program": "our DFT code", "energy_above_hull_meV_per_atom": 60, "magnetic_order": "none"}, "notes_on_the_results": {"notes": ["Within 1.5 eV of the Fermi level the density of states, per eV and atom and averaged over about 0.1 eV, is highest (1.34) at +1.25 eV. Within 1.5 eV of the Fermi level it is lowest (0.44) at −0.90 eV."]}, "run_times": {"this_property": ["Our DFT code, r²SCAN single point with density of states (10 atoms, 363 k-points, 2,000-point k-mesh for the density of states): 23 s on 16 vCPUs (AMD EPYC)."]}}